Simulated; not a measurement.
{"formula": "Na2CeSbTe4", "space_group": "P2/m", "property": "effective masses", "method": {"name": "r²SCAN+rVV10 without spin–orbit coupling or phonons, as the bare bands' conductivity masses, averaged over each edge's carriers at 300 K", "program": "The DFT code and BoltzTraP2 26.3.1", "known_error": "We have no test on magnets or on bands as narrow as its holes', whose masses depend strongly on the functional, and whose real carriers often hop as small polarons."}, "notes": ["A carrier's mass is the harmonic mean over directions.", "The distance to the next band is the least at one k-point, among the states within 0.1 eV of the edge.", "A density-of-states mass is that of one band with both spins which would hold as many carriers.", "Spin–orbit coupling on its heavy atoms can change the masses markedly.", "The moments are held in their order, which a real crystal may have lost at 300 K. Another order, even of nearly the same energy, can halve or double a heavy mass.", "Values are capped at 50 mₑ. A heavier mass is only rough, and the interpolation's noise can make it far too light.", "Coordinates of k are in the reciprocal axes of the conventional cell.", "The remaining notes are on the crystal's structure and ground state.", "r²SCAN leaves the 4f electron of trivalent Ce at the Fermi level, which can make an insulator a metal. A partly filled 4f shell has several states in r²SCAN, and a calculation can end in one that is up to 0.1 eV per atom above the lowest.", "The ground state leaves out spin–orbit coupling, which may narrow or close its gap.", "Beside the open 4f shell of trivalent Ce, Eu or Yb, the gap in r²SCAN+rVV10 usually opens at the 4f levels, and was 4 to 8 times too narrow in our tests on five oxides.", "r²SCAN+rVV10 can choose the wrong magnetic order, or give one to a crystal that really has none."], "caution": "Some of these results are doubtful; see the notes after them.", "structure": {"cell": {"a": 7.827, "b": 4.463, "c": 7.84, "beta": 109}, "sites": [["Na", "1a", 0, 0, 0], ["Na", "1e", 0.5, 0.5, 0], ["Ce", "1f", 0, 0.5, 0.5], ["Sb", "1g", 0.5, 0, 0.5], ["Te", "2m", 0.2569, 0, 0.7413], ["Te", "2n", 0.2633, 0.5, 0.264]], "relaxed_in": "r²SCAN+rVV10", "starting_structure": "a calculated one from the Alexandria database"}, "values": {"electron_mass_mₑ": 0.3, "electron_masses_by_direction_mₑ": {"along b": 0.18, "at 4° from a": 0.33, "at 4° from the normal to the ab plane": 0.88}, "electron_density_of_states_mass_mₑ": 0.28, "effective_density_of_conduction_states_at_300_K_per_cm3": 3.6e+18, "conduction_bottom_at": "zone-boundary point k = (0, 0, 0.5)", "distance_to_the_next_conduction_band_of_its_spin_eV": 0.49, "distance_to_the_conduction_bottom_of_the_other_spin_eV": 0.03, "hole_mass_mₑ": "over 50", "hole_masses_by_direction_mₑ": {"along b": 42, "at 2° from c": "over 50", "at 2° from the normal to the bc plane": "over 50"}, "hole_density_of_states_mass_mₑ": 17, "effective_density_of_valence_states_at_300_K_per_cm3": 1.7e+21, "valence_top_at": "zone-boundary point k = (0, 0.5, 0)", "distance_to_the_next_valence_band_of_its_spin_eV": 0.59, "distance_to_the_valence_top_of_the_other_spin_eV": 0.6}, "ground_state": {"method": "r²SCAN+rVV10", "program": "dft", "energy_above_hull_meV_per_atom": 14, "magnetic_order": "ferromagnetic", "kind_of_order_is_decided_in_this_method": false}, "notes_on_the_results": {"notes": ["Holes, whose edge lies at the zone-boundary point k = (0, 0.5, 0): 41.9 mₑ along b, 1300 at 2° from c and 3100 at 2° from the normal to the bc plane, with a harmonic mean of 120. Their density-of-states mass, that of one band with both spins which would hold as many carriers as all their valleys do, is 16.9 mₑ. At the edge's own wavevector, the next band of its spin lies 0.59 eV lower. Among the states within 0.1 eV of the edge, that vertical distance is no smaller. The other spin's edge lies about 0.60 eV lower.", "The gap of these bands, 0.54 eV, is well under HSE06's, 1.36, so a light band's mass is probably too light.", "The conduction band may be cerium's 4f, which r²SCAN misplaces.", "The remaining notes are on the crystal's structure and ground state.", "The magnetic order is undecided, since the states that were compared may fill their orbitals differently."]}, "run_times": {"this_property": ["r²SCAN+rVV10 single point with band energies, 7 runs (8 atoms, 144 k-points, spin-polarised): from 44 s (bands at 72 k-points) to 2.5 min (bands at 256 k-points) on 16 vCPUs (Intel Xeon), summing to 12 min.", "BoltzTraP2, band interpolation and Boltzmann transport (8 atoms, 4 bands, 614 irreducible k-points): 33 s on 4 vCPUs (AMD EPYC).", "Together these used 3.3 vCPU-hours."]}}